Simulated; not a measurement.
{"formula": "RbNiPS4", "space_group": "I4/mcm", "property": "band gap", "method": {"name": "HSE06, without phonons or spin–orbit coupling, but for the values that name the coupling", "program": "dft", "known_error": "In our tests on eight compounds of Cr, Fe, Co or Ni without moments, HSE06's gap was always wider than the measured one, by 0.5 to 2.3 eV, about as much as it lay above plain r²SCAN's."}, "notes": ["Coordinates of k are in the reciprocal axes of the conventional cell."], "values": {"band_gap_eV": 2.89, "gap_type": "indirect", "valence_top_at": "zone-boundary point k = (0, 0, 1)", "conduction_bottom_at": "zone-boundary point k = (0.5, 0.5, 0)", "least_direct_gap_eV": 3.04, "least_direct_gap_at": "zone-boundary point k = (0.5, 0.5, 0)", "band_gap_with_spin_orbit_eV": 2.88}, "structure": {"cell": {"a": 8.029, "c": 11.797}, "sites": [["Rb", "4a", 0, 0, 0.25], ["Ni", "4d", 0, 0.5, 0], ["P", "4b", 0, 0.5, 0.25], ["S", "16l", 0.1344, 0.6344, 0.1342]], "relaxed_in": "r²SCAN+rVV10", "starting_structure": "a calculated one from the Open Quantum Materials Database"}, "ground_state": {"method": "r²SCAN+rVV10", "program": "dft", "energy_above_hull_meV_per_atom": 27, "band_gap_eV": 1.18, "magnetic_order": "none"}, "notes_on_the_results": {"notes": ["The gap with spin–orbit coupling is HSE06's, less the 0.01 eV that the coupling takes from the gap in r²SCAN on this structure."]}, "run_times": {"this_property": ["HSE06 single point with band energies (14 atoms, 75 k-points, bands at 4 k-points): 42 s on 16 vCPUs (AMD EPYC).", "r²SCAN single point, 2 runs (14 atoms): 8 s (3×3×3 k-mesh) and 14 s (5×5×5 k-mesh) on 4 vCPUs (Intel Xeon).", "r²SCAN single point with band energies, 2 runs (14 atoms, 3×3×3 k-mesh): 8 s (bands at 22 k-points) and 19 s (bands at 37 k-points) on 4 vCPUs (AMD EPYC).", "r²SCAN+SOC single point with band energies (14 atoms, 3×3×3 k-mesh, with a search for the band edges over many further k-points): 9 s on 16 vCPUs (AMD EPYC).", "Together these used 17 vCPU-minutes.", "Of these, the runs added for a study of the band edges with spin–orbit coupling (methods run: r²SCAN, r²SCAN+SOC) used 5.7 vCPU-minutes.", "A calculation may also rest on runs that weren't added for it."]}}